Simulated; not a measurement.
{"formula": "CsBi2", "space_group": "Fd-3m", "property": "the elastic constants, and the bulk, shear and Young's moduli, in a hybrid", "method": {"name": "small strains in a hybrid, starting from the crystal as relaxed in B3LYP", "program": "dft", "run_in": "B3LYP", "in_general": "The crystal is strained slightly along each independent direction, in the hybrid that relaxed it and its own magnetic order. Each cell's atoms are relaxed on a coarse k-mesh, and r²SCAN's change of stress on a fine one corrects for that, except in a magnetic or correlated insulator, or where a strain nearly closes r²SCAN's gap. The moduli are Hill's means at 0 K. The DFT code relaxes the crystal and each strained cell's atoms, and gives the stresses. Our own scripts combine them and fit the constants.", "caveats": ["Those differ slightly, which adds to the error of any difference between the runs, and can by itself fail a check."]}, "caution": "Some of these results are doubtful; see the notes after them.", "structure": {"origin_choice": 2, "cell": {"a": 10.012}, "sites": [["Cs", "8a", 0.125, 0.125, 0.125], ["Bi", "16d", 0.5, 0.5, 0.5]], "relaxed_in": "B3LYP", "starting_structure": "a calculated one from the Materials Project"}, "values": {"bulk_modulus_in_GPa": 24, "shear_modulus_in_GPa": null, "Young's_modulus_in_GPa": null}, "notes_on_the_results": {"notes": ["There are no reliable elastic constants in B3LYP. The stiffness against some strain depends too strongly on the k-mesh. With 125 k-points on the coarse mesh in place of 64, the bulk and shear moduli are 23.9 and 3.3 GPa, and single strains' stiffnesses move by up to 52%.", "A linear fit to the stresses all the same gives, in GPa, C₁₁ = 36.4, C₁₂ = 18.2, C₄₄ = 4.7 (atoms relaxed under strains of about 2%). Hill's mean of those gives a bulk modulus of 24.3 GPa and a shear modulus of 6.2 GPa. These numbers may be far off, and don't count as results.", "Of them, the bulk modulus does hold on both meshes."], "on_the_method": {"caveats": ["There are no reliable elastic constants in B3LYP. The stiffness against some strain depends too strongly on the k-mesh. With 125 k-points on the coarse mesh in place of 64, the bulk and shear moduli are 23.9 and 3.3 GPa, and single strains' stiffnesses move by up to 52%."]}}, "run_times": {"this_calculation": ["r²SCAN relaxation in a fixed cell for the elastic constants, 3 runs (6 atoms, 10×10×10 k-mesh): from 5 s (1 step) to 41 s (3 steps) on 16 vCPUs (AMD EPYC), summing to 71 s.", "B3LYP relaxation in a fixed cell for the elastic constants, 2 runs (6 atoms, 4×4×4 k-mesh, 1 step): 54 to 72 s each on 16 vCPUs (AMD EPYC).", "r²SCAN single point for the elastic constants, 4 runs (6 atoms): from 6 s (4×4×4 k-mesh) to 8 s (5×5×5 k-mesh) on 4 vCPUs (AMD EPYC), summing to 27 s.", "r²SCAN single point for the elastic constants, 2 runs (6 atoms, 10×10×10 k-mesh): 8 to 14 s each on 16 vCPUs.", "B3LYP single point for the elastic constants, 2 runs (6 atoms, 5×5×5 k-mesh): 61 s to 1.7 min each on 16 vCPUs (AMD EPYC).", "Together these used 1.7 vCPU-hours."]}}